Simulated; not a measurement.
{"formula": "Sr2YNi9", "space_group": "R-3m", "property": "magnetic ground state among collinear orders", "method": {"name": "r²SCAN", "program": "dft", "known_error": "On metals of V to Ni other than oxides and halides in our tests, it told rightly whether a magnet has a net moment or is an antiferromagnet in 82 of 96, made strong magnets' net moments 14% too large on average, and gave moments to 13 of 22 that have no magnetic order. Its competing phases and elements may have used any of our builds. Put on one zero, their energies agreed within 0.13 meV per atom in nine of ten, but about one magnetic run in fifty ended in another state."}, "notes": ["The moments are spins alone, and a site's is that within a sphere whose radius is about 0.4 of its atom's shortest bond.", "A label such as Ni1 counts that element's sites, in the structure's order.", "Moments that are too large can reverse the polarisation's sign, as they do in iron.", "In our tests r²SCAN made most magnetic metals' net moments too large, a few by over half. A weak moment can be several times too large, and even a large one may not be real."], "caution": "Some of these results are doubtful; see the notes after them.", "structure": {"cell": {"a": 4.985, "c": 24.922}, "sites": [["Sr", "6c", 0, 0, 0.1403], ["Y", "3a", 0, 0, 0], ["Ni", "3b", 0, 0, 0.5], ["Ni", "6c", 0, 0, 0.3322], ["Ni", "18h", 0.1648, 0.8352, 0.4102]], "relaxed_in": "r²SCAN", "starting_structure": "a calculated one from the Alexandria database"}, "values": {"magnetic_order": "ferromagnetic", "kind_of_order_is_decided_in_this_method": false, "net_moment_μB_per_formula_unit": 2.53, "magnetisation_T": 0.17, "site_moments_μB": {"Sr": -0.04, "Y": -0.07, "Ni1": 0.15, "Ni2": 0.42, "Ni3": 0.4}, "spin_polarisation_at_fermi_level_percent": -46, "list_of_orders": [{"order": "parallel spins", "energy_meV_per_magnetic_atom": 0}, {"order": "spins opposed in none of the Ni2–Ni2 pairs at 2.88 Å, none of the Ni3–Ni3 pairs at 3.83 Å, none of the Ni2–Ni3 pairs at 4.24 Å, all of the Ni3–Ni3 pairs at 4.70 Å and none at 4.99 Å", "energy_meV_per_magnetic_atom": 1.0}, {"order": "spins opposed in all of the Ni3–Ni3 pairs at 3.83 Å, none at 4.70 Å and none at 4.99 Å (0.3 μB on only 7/9 of the Ni)", "energy_meV_per_magnetic_atom": 19.9}]}, "ground_state": {"method": "r²SCAN", "program": "dft", "energy_above_hull_meV_per_atom": 84}, "notes_on_the_results": {"notes": ["By their coarse meshes of k-points, the list's energies can be several meV off.", "The polarisation is averaged over about 0.1 eV, and is negative since it favours the minority spin.", "The magnetic order is undecided, since the lowest states are too close to rank with confidence. One of them has opposed spins and no net moment, and the values are for another.", "This is the lowest state found from 34 collinear starts. The list's distances and energies, per magnetic atom, are from rougher runs with fewer k-points, on the structure relaxed from parallel spins. With the full k-points, and relaxed only where that promised a gain, the best other state lies 1.1 meV per magnetic atom higher. The list leaves out further states, from +21 up. The atoms that count as magnetic here are 8/9 of the Ni."]}}